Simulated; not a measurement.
{"formula": "KBiO3", "space_group": "Pn-3", "property": "orbital make-up of the electronic states", "method": {"name": "r²SCAN, with Löwdin's projections of the states", "program": "our DFT code", "known_error": "In our tests on 61 crystals, our DFT code and VASP agreed within 0.05 eV on a centre and 1 point on a share nine times in ten, but another choice of orbitals often changes a share by 10 to 60% of itself, and typically moves a centre by 0.1 eV, or by 0.3 for an early metal's d and 0.7 for a metal's p."}, "notes": ["Our DFT code projects the states on free atoms' orbitals, made orthogonal by Löwdin's method, and our own script averages over energy, so counts and shares are approximate.", "A shell's centre is the mean energy of the middle 80% of its filled states, over all its element's atoms, and its marks are the means around their 10% and 90% points. Its count includes its share of the bonds, so a formally empty shell has one too.", "What a shell has below the lowest energy that is counted, as in the 2s bands of N, O and F, is left out, so its count can be short.", "Energies are from the valence-band top, and states are counted down to −12 eV, or −17 for K 3p and Bi 6s. A shell may have gaps between its marks, so its centre is a mean and needn't be a level. Weight in a distant band can pull a mark far out, and the centre too.", "The shares of the highest filled and the lowest empty state are means over any states that are degenerate with them. Those within 0.3 eV can differ, since a flatter band nearby can outweigh that state.", "The rest of the states lies in shells that aren't named, such as most elements' outer s, or in no orbital, as between the atoms. Most metals' empty p shells aren't projected on, so their neighbours' counts and shares take in part of that weight.", "These states are calculated without spin–orbit coupling, which would split Bi 6p.", "The remaining notes are on the crystal's structure and ground state.", "A real form can lie above another if it is made at high pressure or temperature. DFT can also misrank two forms, as r²SCAN puts rutile above anatase, and hcp Co above bcc.", "The gap in r²SCAN is typically 20 to 30% too narrow, by our tests."], "caution": "The crystal's structure or ground state is in some doubt; see the notes after the results.", "values": {"filled_shells": {"K 3p": {"electrons_per_atom": 6.0, "centre_eV": -11.45, "lower_mark_eV": -11.9, "upper_mark_eV": -10.9}, "Bi 6s": {"electrons_per_atom": 1.0, "centre_eV": -8.37, "lower_mark_eV": -9.4, "upper_mark_eV": -6.6}, "Bi 6p": {"electrons_per_atom": 1.1, "centre_eV": -3.44, "lower_mark_eV": -4.7, "upper_mark_eV": -2.0}, "O 2p": {"electrons_per_atom": 5.0, "centre_eV": -1.47, "lower_mark_eV": -4.5, "upper_mark_eV": -0.3}}, "shares_within_0.3_eV_of_the_valence_band_top_percent": {"O 2p": 98, "the rest": 2}, "shares_within_0.3_eV_of_the_conduction_band_bottom_percent": {"O 2p": 55, "Bi 6s": 21, "Bi 6p": 1, "the rest": 24}, "shares_of_the_highest_filled_state_percent": {"O 2p": 99, "the rest": 1}, "shares_of_the_lowest_empty_state_percent": {"O 2p": 52, "Bi 6s": 20, "Bi 6p": 1, "the rest": 27}}, "structure": {"origin_choice": 2, "cell": {"a": 10.038}, "sites": [["K", "4b", 0, 0, 0], ["K", "8e", 0.4058, 0.4058, 0.4058], ["Bi", "12g", 0.09, 0.75, 0.25], ["O", "12f", 0.6103, 0.25, 0.25], ["O", "24h", 0.0375, 0.086, 0.747]], "relaxed_in": "r²SCAN", "starting_structure": "a calculated one from the Materials Project"}, "ground_state": {"method": "r²SCAN", "program": "our DFT code", "energy_above_hull_meV_per_atom": 6, "magnetic_order": "none"}, "notes_on_the_results": {"notes": ["The highest energy at which K 3p holds most of the states is −10.84 eV, and the next band begins 1.45 eV above that.", "The remaining notes are on the crystal's structure and ground state.", "The crystal lies 6 meV per atom above another structure of this formula, one built by analogy with a form of KSbO₃, in space group R-3."]}, "run_times": {"this_property": ["Our DFT code, r²SCAN single point with density of states (60 atoms, 3×3×3 k-mesh, 6×6×6 k-mesh for the density of states): 2.4 min on 16 vCPUs (Intel Xeon)."]}}